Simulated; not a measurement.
{"formula": "TlBaSrYCu2O7", "space_group": "Pm", "property": "band gap", "method": {"name": "HSE06, without phonons or spin–orbit coupling, but for the values that name the coupling", "program": "dft", "known_error": "In our tests on nine magnetic oxides of copper, HSE06's gap was always wider than the measured one, by 1.4 eV on average."}, "notes": ["Whether the gap is direct is judged in the zone of the magnetic cell, which is twice as large as the crystal's primitive cell and folds its bands.", "That is with the moments along c, and is only an estimate, since a magnet's band edges may be other states in the two methods.", "The remaining notes are on the crystal's structure and ground state.", "r²SCAN can choose the wrong magnetic order, or give one to a crystal that really has none."], "structure": {"cell": {"a": 3.837, "b": 3.82, "c": 12.285, "beta": 90.15}, "sites": [["Tl", "1a", 0, 0, 0], ["Ba", "1b", 0.4436, 0.5, 0.7865], ["Sr", "1b", 0.4424, 0.5, 0.2033], ["Y", "1b", 0.4417, 0.5, 0.4868], ["Cu", "1a", 0.9405, 0, 0.3536], ["Cu", "1a", 0.9426, 0, 0.6164], ["O", "1a", 0.4404, 0, 0.3689], ["O", "1a", 0.4425, 0, 0.6034], ["O", "1a", 0.9196, 0, 0.1692], ["O", "1a", 0.9328, 0, 0.8298], ["O", "1b", 0.3573, 0.5, 0.0036], ["O", "1b", 0.9415, 0.5, 0.3696], ["O", "1b", 0.9432, 0.5, 0.6032]], "relaxed_in": "r²SCAN", "starting_structure": "a calculated one from the Materials Project"}, "values": {"band_gap_eV": 2.26, "gap_type": "indirect", "least_direct_gap_eV": 2.82, "band_gap_with_spin_orbit_eV": 2.24, "sizes_of_the_largest_moments_within_atomic_spheres_μB": {"Cu": 0.68}}, "ground_state": {"method": "r²SCAN", "program": "dft", "energy_above_hull_meV_per_atom": 0, "band_gap_eV": 0.32, "band_gap_with_spin_orbit_eV": 0.3, "magnetic_order": "antiferromagnetic"}, "notes_on_the_results": {"notes": ["The gap with spin–orbit coupling is HSE06's, less the 0.02 eV that the coupling takes from the gap in r²SCAN on this structure."]}, "run_times": {"this_property": ["HSE06 single point with band energies (26 atoms, 18 k-points, bands at 4 k-points, spin-polarised): 2.2 min on 16 vCPUs (Intel Xeon)."]}}